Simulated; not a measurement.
{"formula": "RbCrI3", "space_group": "C2/c", "property": "relaxed structure and formation energy", "method": {"name": "r²SCAN+U+rVV10 (U = 1 eV on Cr)", "program": "our DFT code", "known_error": "On oxides and halides with a U in our tests, it missed measured formation enthalpies by 0.03 eV per atom and volumes by 2% on average. Its competing phases and elements may have used any of our builds. Put on one zero, their energies agreed within 0.13 meV per atom in nine of ten, but about one magnetic run in fifty ended in another state."}, "notes": ["The values with spin–orbit coupling rest on a further run, with no atom moved and the spins started along c. All the others leave it out. In our tests on six compounds, our DFT code and VASP differed by 0.01 eV per atom on average in the coupling's effect on the formation energy.", "The hull is built from a list of measured and predicted phases of these elements, in the same method. Most of those were relaxed by a learned potential and then loosely by DFT, which in a few left the potential's cell as it was.", "The energies of the metals with a U, and of O₂, F₂ and Cl₂, each have a shift that is fitted to measured formation enthalpies.", "A label such as Cr1 counts that element's sites, in the structure's order.", "The formation energy is relative to bcc Rb, Cr's fitted energy and solid I₂.", "A real form can lie above another if it is made at high pressure or temperature. DFT can also misrank two forms, as r²SCAN puts rutile above anatase, and hcp Co above bcc.", "The relaxed crystal is itself among the listed phases, one from the Materials Project.", "In our tests on five chlorides and bromides, the gap in r²SCAN with a U was up to 1.5 eV too narrow.", "r²SCAN+U+rVV10 can choose the wrong magnetic order, or give one to a crystal that really has none."], "caution": "Some of these results are doubtful; see the notes after them.", "structure": {"cell": {"a": 13.615, "b": 7.961, "c": 14.181, "beta": 96.84}, "sites": [["Rb", "8f", 0.1607, 0.4783, 0.3681], ["Cr", "4a", 0, 0, 0], ["Cr", "4e", 0, 0.9689, 0.25], ["I", "8f", 0.0832, 0.2173, 0.1439], ["I", "8f", 0.088, 0.2726, 0.6474], ["I", "8f", 0.1713, 0.0138, 0.9144]], "relaxed_in": "r²SCAN+U+rVV10 (U = 1 eV on Cr)", "before_relaxation": {"source": "a measured one from the Crystallography Open Database", "space_group": "C2", "cell": {"a": 13.586, "b": 7.923, "c": 14.094, "beta": 96.88}, "sites": [["Rb", "4c", 0.15, 0, 0.109], ["Rb", "4c", 0.174, 0.979, 0.624], ["Cr", "2a", 0, 0.527, 0], ["Cr", "2b", 0, 0.464, 0.5], ["Cr", "4c", 0.002, 0.499, 0.251], ["I", "4c", 0.082, 0.21, 0.381], ["I", "4c", 0.085, 0.279, 0.891], ["I", "4c", 0.085, 0.774, 0.901], ["I", "4c", 0.089, 0.716, 0.409], ["I", "4c", 0.166, 0.487, 0.664], ["I", "4c", 0.176, 0.525, 0.167]]}}, "values": {"formation_energy_eV_per_atom": -1.019, "energy_above_hull_meV_per_atom": 16, "band_gap_eV": 1.04, "gap_is_direct": false, "least_direct_gap_eV": 1.11, "density_g_per_cm3": 4.51, "volume_Å3_per_atom": 38.16, "magnetic_order": "ferrimagnetic", "kind_of_order_is_decided_in_this_method": true, "net_moment_μB_per_formula_unit": 0.0, "formation_energy_with_spin_orbit_eV_per_atom": -1.004, "band_gap_with_spin_orbit_eV": 0.99, "dimensions_of_bonding": 3, "is_polar": false, "nearest_neighbours_Å": {"Cr–I": 2.76, "Rb–I": 3.63}, "neighbours": {"Rb": "9 I at 3.63 to 4.10 Å [1 more I at 4.50 Å]", "Cr1": "6 I (2 at 2.76, 2 at 2.81 and 2 at 3.15 Å) [CrI₆ octahedron, uneven bonds, angles 82 to 98°]", "Cr2": "6 I (2 at 2.77, 2 at 2.80 and 2 at 3.10 Å) [CrI₆ octahedron, uneven bonds, angles 83 to 95°]", "I1": "2 Cr at 2.80 and 2.81 Å (79° apart) and 3 Rb (1 at 3.84, 1 at 3.90 and 1 at 3.99 Å)", "I2": "2 Cr at 2.77 and 3.15 Å (73° apart) and 3 Rb (1 at 3.74, 1 at 3.91 and 1 at 3.99 Å)", "I3": "2 Cr at 2.76 and 3.10 Å (74° apart) and 3 Rb (1 at 3.63, 1 at 3.97 and 1 at 4.10 Å)"}, "shortest_distances_of_other_pairs_Å": {"Cr–Cr": 3.55}, "lowest_mixture_of_other_formulas": [{"formula": "CrI2", "space_group": "C2/m", "share_of_atoms": 0.6, "formation_energy_eV_per_atom": -0.569, "structure_is_from": "the Materials Project"}, {"formula": "RbI", "space_group": "Fm-3m", "share_of_atoms": 0.4, "formation_energy_eV_per_atom": -1.71, "structure_is_from": "the Materials Project"}], "energy_above_that_mixture_meV_per_atom": 6}, "measured": ["The calculation began from the structure of COD 1528243 (Zandbergen and Ijdo, Journal of Solid State Chemistry 38, 199, 1981).", "Measured on RbCrI3 (C2): volume 37.65 Å³/atom (diffraction)."], "notes_on_the_results": {"notes": ["DFT reaches this structure both by itself and after a learned potential has taken the relaxation's first steps. No distortion of lower symmetry was looked for, except any that an order of spins or orbitals brings, so the crystal may be unstable against one.", "The crystal's relaxation began in space group C2 with 20 atoms in the primitive cell, and ended within 0.03 Å of the higher symmetry of space group C2/c.", "Through its 6 I, each Cr shares faces with 2 Cr. That count leaves out Rb.", "The crystal lies 16 meV per atom above another structure of this formula, one from our own calculations in space group P2_1/c. That structure has a formation energy of −1.035 eV per atom and 37.1 Å³ per atom, and is listed with 20 atoms in its primitive cell. On its own mesh of k-points, that structure's gap is 1.1 eV in r²SCAN+U+rVV10 (a full calculation may find another magnetic order, and a gap that differs by about 1 eV).", "Its opposed Cr moments are equal, as in an antiferromagnet, and it counts as ferrimagnetic only because no symmetry relates their sites.", "Occupations of the d shells' natural orbitals, out of 1 for each spin, with U = 1 eV on Cr: Cr2, majority 0.99 × 3, 0.98, 0.39 and minority 0.18, 0.09, 0.05, 0.04, 0.03; Cr1, majority 0.99 × 3, 0.98, 0.39 and minority 0.18, 0.09, 0.05, 0.04, 0.03.", "The electrons with a U may settle in several states, and this is the lowest that a search found in this cell.", "The band gap runs from the top of the valence bands at Γ in the spin of the positive moments to the bottom of the conduction bands at the zone-boundary point k = (1, 0, 0) in the other. The least direct gap within one spin lies at a point near k = (0.03, 0.43, 0.11). Here k is in the reciprocal axes of the conventional cell."]}, "run_times": {"relaxation_and_ground_state": ["Our DFT code, r²SCAN+U+rVV10 single point, 18 runs (spin-polarised): from 19 s (20 atoms, 18 k-points) to 93 s (20 atoms, 64 k-points) on 16 vCPUs, summing to 11 min.", "Our DFT code, r²SCAN+U+rVV10 single point, 2 runs (20 atoms, 9 k-points, spin-polarised, light settings): 18 s each on 4 vCPUs (AMD EPYC).", "Our DFT code, r²SCAN+U+rVV10 search for the lowest filling of the orbitals, 3 runs (20 atoms, 4 k-points, spin-polarised, light settings): 28 s to 2.9 min each on 4 vCPUs (AMD EPYC), summing to 6.0 min.", "Our DFT code, r²SCAN+U+rVV10 relaxation, 9 runs (spin-polarised): from 37 s (20 atoms, 18 k-points, 5 steps) to 2.7 min (40 atoms, 8 k-points, 9 steps) on 16 vCPUs (AMD EPYC), summing to 11 min.", "Our DFT code, r²SCAN+U+rVV10 single point with band energies, 4 runs (20 atoms, spin-polarised): from 29 s (9 k-points, bands at 16 k-points) to 1.7 min (72 k-points, bands at 51 k-points) on 16 vCPUs (AMD EPYC), summing to 5.2 min.", "Our DFT code, r²SCAN+U+rVV10+SOC single point with band energies (20 atoms, 9 k-points, bands at 16 k-points): 52 s on 16 vCPUs (AMD EPYC).", "Together these used 7.9 vCPU-hours."]}}